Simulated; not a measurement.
{"formula": "BiScTe3", "space_group": "R3m", "property": "point defect", "of": {"defect": "Bi vacancy"}, "method": {"name": "r²SCAN+rVV10 supercell at one k-point, searched from several starting structures in PBEsol, corrected for its size, and set against HSE06's band edges", "program": "VASP 6.6.1, with our DFT code for the band edges and the permittivity, and pydefect 0.10.1 for the correction", "known_error": "This sort of defect wasn't checked systematically, but donors' levels deeper than 0.1 eV were 0.4 eV from measured ones on average, and anion vacancies' 0.6 eV; formation energies were 0.5 eV off for Schottky and Frenkel pairs, nearly all in halides, and a like calculation of neutral oxygen vacancies was 0.8 eV off."}, "notes": ["Charges from +1 to −3 were calculated, in a supercell of 50 atoms whose images lie 11.2 Å apart. There, at one mean-value k-point, away from Γ, VASP relaxed 23 defect structures with PBEsol, and then, with r²SCAN+rVV10, the best at each charge that the defect held. A relaxation stops, often at its first step in the second functional, once it is predicted to gain under 4 meV more in the first or 8 meV in the second, and that gain is counted. One that runs out of steps may have up to 50 meV left. The size correction (after Kumagai and Oba) uses a static permittivity of 17 to 43 by axis.", "At a charge of −1 or above, the vacancy's holes can bond the anions around it in many ways. So further starting structures brought those anions together, or moved one towards the empty site. The most promising new structures, if any, were also relaxed in r²SCAN+rVV10, and count where it finds them clearly lower. A still lower one isn't ruled out.", "Only the nearest neighbours are listed, so longer bonds may be left out.", "The remaining notes are on the crystal's structure and ground state.", "Without spin–orbit coupling, the gap in r²SCAN+rVV10 of a compound of Pb, Bi or Po can be far wider than the real one, as it is in PbTe and Bi₂Te₃.", "With spin–orbit coupling a gap in r²SCAN+rVV10 is usually too narrow, so it needn't be nearer the real one than the gap without."], "values": {"host_band_gap_eV": 1.29, "stable_charges": [0, -1, -2, -3], "transition_levels": [{"charges": "0/-1", "above_valence_band_eV": 0.01, "below_conduction_band_eV": 1.28, "kind": "shallow acceptor"}, {"charges": "-1/-2", "above_valence_band_eV": 0.03, "below_conduction_band_eV": 1.26, "kind": "shallow acceptor"}, {"charges": "-2/-3", "above_valence_band_eV": 0.07, "below_conduction_band_eV": 1.22, "kind": "shallow acceptor"}], "formation_energy_with_fermi_level_at_valence_band_top_eV": {"+1": 1.48, "0": 1.12, "-1": 1.13, "-2": 1.16, "-3": 1.23}, "formation_energy_with_fermi_level_in_mid_gap_eV": -0.7, "growth_for_these_energies": {"favours_the_defect": "most", "chemical_potentials_from_elements_at_0_K_eV": {"Bi": -0.67}, "in_equilibrium_with": ["the phases into which the crystal would decompose, in its place", "elemental Te", "solid Bi₂Te₃ from the Materials Project"]}, "opposite_growth": {"chemical_potentials_from_elements_at_0_K_eV": {"Bi": -0.04}, "in_equilibrium_with": ["the phases into which the crystal would decompose, in its place", "solid Bi₂Te₃ from the Materials Project", "solid Bi₄Te₃ from the Materials Project"], "adds_to_formation_energy_eV": 0.63}}, "structure": {"cell": {"a": 4.248, "c": 30.965}, "sites": [["Bi", "3a", 0, 0, 0], ["Sc", "3a", 0, 0, 0.2038], ["Te", "3a", 0, 0, 0.3895], ["Te", "3a", 0, 0, 0.5946], ["Te", "3a", 0, 0, 0.8221]], "relaxed_in": "r²SCAN+rVV10", "starting_structure": "a calculated one, made by putting other elements into a structure from the Materials Project or the Crystallography Open Database and relaxing it with the learned potential PET-OMat"}, "ground_state": {"method": "r²SCAN+rVV10", "program": "our DFT code", "energy_above_hull_meV_per_atom": 23, "magnetic_order": "none"}, "notes_on_the_results": {"notes": ["Aligned by the mean electrostatic potential, HSE06's valence-band top lies 0.11 eV below r²SCAN+rVV10's, and its conduction-band bottom 0.17 eV above r²SCAN+rVV10's, whose gap is 1.01 eV with the supercell's settings. Spin–orbit coupling is left out, and may narrow that gap by up to about 1 eV. Unless it is said below, a deep level stays put while those edges move, so its depth changes by that edge's shift.", "The level (0/−1) is shallow: no deeper state of its hole was found by a search that began in PBEsol, and a hydrogen-like model with a calculated band mass of 0.59 free-electron masses binds it by under 0.01 eV. The level (−1/−2) is shallow: no deeper state of its hole was found by a search that began in PBEsol, and a hydrogen-like model with a calculated band mass of 0.59 free-electron masses binds it by roughly 0.032 eV. The level (−2/−3) is shallow: no deeper state of its hole was found by a search that began in PBEsol, and a hydrogen-like model with a calculated band mass of 0.59 free-electron masses binds it by roughly 0.071 eV. No positive state was found to be stable in the gap (though the crossing (+1/−3) lies only 0.06 eV inside the valence band).", "At a charge of −3, its 6 nearest Te (at first 3.01 to 3.32 Å away) move by up to 0.2 Å inwards.", "At a charge of +1 it or the atoms near it can rearrange, but the best such structure that was found misses being stable by 0.36 eV where it comes nearest: one Te atom nearby moves 2.6 Å, into the empty site, and then has 4 Te at 2.87 to 3.36 Å.", "These energies put the crystal 23 meV per atom above its competing phases of other formulas, which is within the functional's error, so it is taken as level with them, which narrows the chemical potentials' range or fixes them.", "With the Fermi level less than 0.88 eV below the conduction-band bottom its energy is below zero, so it would form until it had pushed the Fermi level back."]}, "run_times": {"this_property": ["Our DFT code, r²SCAN single point, 2 runs (5 atoms): 5 s (64 k-points) and 17 s (338 k-points) on 4 vCPUs (Intel Xeon).", "Our DFT code, r²SCAN single point with band energies, 5 runs (5 atoms): from 4 s (121 k-points, bands at 4 k-points) to 8 s (64 k-points, bands at 49 k-points) on 4 vCPUs, summing to 30 s.", "Our DFT code, HSE06 single point with band energies (5 atoms, 100 k-points, bands at 3 k-points): 93 s on 16 vCPUs (AMD EPYC).", "Our DFT code, r²SCAN DFPT Γ-point phonons, permittivity and Born charges with their ground state (5 atoms, 169 k-points, further k-points of its own for the field's response): 38 s on 16 vCPUs (AMD EPYC).", "pydefect, finite-size charge corrections, 27 runs: 2 to 3 s each on 4 vCPUs, summing to 66 s.", "Its runs, timed or not, include those on the perfect crystal, and any on an element, but not those behind its hull of competing phases."]}}